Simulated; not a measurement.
{"property": "XPS core-level shifts at a defect", "host": "crystalline InGaZnO₄, with Ga and Zn ordered in rows", "formula": "InGaZnO4", "space_group": "P2/m", "defect": "an interstitial H next to an interstitial O", "symbol": "H_i–O_i(+1)", "charge": 1, "series": ["Core-level shifts of the host's atoms around an interstitial guest next to an interstitial O in crystalline InGaZnO₄, with Ga and Zn ordered in rows"], "method": "Every value is calculated by DFT, and not measured, in the plane-wave PAW program VASP 6.6.1. The cell has 168 sites, on a lattice from r²SCAN in our DFT code, with one mean-value k-point, a cutoff of 410 eV, a finer grid for the density than usual and the PAW files Ga_d_GW, H, In_d, O and Zn. The start is the lowest state of this charge in an earlier search of many sites, shapes and spins, in r²SCAN and HSE06. Its relaxation is in the meta-GGA r²SCAN, as a closed shell. That state's bonds, charges and core levels are used to choose at most three atoms, within 5.5 Å of the defect. On that structure, r²SCAN, the screened hybrid HSE06 and the GGA PBEsol give each one's binding energy as the difference of two total energies (ΔSCF), without and with a whole core hole. Its electron leaves the cell, the valence electrons relax, and the atoms and the other core electrons are held. The hole has no spin, and there is no spin–orbit coupling. Such an energy holds a constant of the PAW file, so only its shift is given, from a reference in the same supercell. Our own code aligns each cell with the perfect one by its far atoms' core levels, and takes out the potential of a charged defect's images, as Kumagai and Oba's point charges (Phys. Rev. B 89, 195205) in the crystal's calculated static permittivity. Bader charges are from critic2, with the smooth valence density summed in the whole density's basins, so they can differ from all-electron ones. The warm-ups start from neutral atoms' density, which in a charged cell draws a harmless warning from VASP's mixer (BRMIX).", "definitions": "A positive shift is to a higher binding energy. It's that between two peaks of one sample, with one Fermi level, in the limit of few defects. A defect that moves the Fermi level also moves all the peaks together, which isn't counted. A charged defect's own potential is counted, with no screening by free carriers or by a nearby defect of the other sign. The initial-state part is from the Kohn–Sham core level in the ground state, and the screening part is the rest, which is negative where the electrons screen the hole better than at the reference. The final state is the one that an SCF with a closed shell reached, and there are no satellites, widths or intensities. Few atoms lie beside a dilute defect, so a shift doesn't show that its peak could be seen. A small v is a vacancy.", "lab_check": "This method missed its lab check, whose mark was a mean miss of 25%. On 36 shifts of a host's atom with one or two known bonds changed, r²SCAN's mean miss was 0.63 eV, or 56% of the measured shifts' mean size (59% in HSE06 and 52% in PBEsol). Of the 34 that were measured at 0.3 eV or more, it gave 33 the right sign and 1 almost no shift, but it gave the smaller shift of Si–H in silicon the wrong sign. All are lines of O, C, Si, Ge or As, so no metal's line was checked, and none was measured at a lone defect in a bulk crystal. They are of the same bond at a surface, at an interface or in a film, where its strain, screening and charge differ. Our shift was too large in 13 of the 14 where our defect was charged (mostly O–H), and too small in 15 of the 22 where it was neutral. On 6 shifts between two forms of a guest, mostly in heavily doped or implanted samples, r²SCAN's mean miss was 2.55 eV (89%), with every sign right. Most of that miss is from two shifts in SiO₂ between forms of opposite charge, which it made about 2.5 times too large.", "known_error": "In our tests in r²SCAN, a cell about twice as large moved 35 shifts at 16 charged defects by a mean 0.02 eV (1.5% of their mean size) and at most 0.08, and 12 shifts at 6 neutral ones by a mean 0.04 eV (6%) and at most 0.15, at a deep defect in silicon. A cutoff of 600 eV with harder PAW files for the light elements moved 20 shifts by a mean 0.01 eV (0.7%). Like atoms' core levels in the perfect cells differ by up to 0.04 eV, and mostly by under 0.01, so a shift of under 0.1 eV means little. Searching 61 defects again, with three times the random moves, found a lower state at 7 of their 183 stable charges (4%).", "notes": ["H has no core level."], "lines": [{"line": "O 1s", "atom": "O3", "which": "an O that is bonded to H, and is on or near a site of its own, 1.0 Å from the nearest part of the defect", "neighbours_in_r²SCAN": "1 H at 0.99 Å, 2 Ga at 2.00 to 2.02 Å, 1 Zn at 2.16 Å and 1 O at 2.57 Å", "Bader_charge_in_r²SCAN_e": -1.33, "against": "the line of O on the same kind of site in the perfect crystal", "shift_eV": {"r²SCAN": 2.27, "HSE06": 2.31, "PBEsol": 2.06}, "shift_from_the_mean_line_of_all_its_sites_eV": {"r²SCAN": 2.54, "HSE06": 2.58, "PBEsol": 2.33}, "agreement_between_methods": "The three methods agree on the sign. They span 0.25 eV, or 11% of their mean size.", "parts_in_r²SCAN_eV": {"initial_state": 1.8, "screening": 0.47}, "alignment_and_images_included_in_r²SCAN_eV": 0.3, "reference_sites_in_r²SCAN": [{"share": 0.25, "neighbours": "2 Ga at 1.88 to 2.15 Å and 2 Zn at 1.97 to 1.98 Å", "Bader_charge_e": -1.3, "shift_from_the_mean_eV": 0.07}, {"is_this_atom's": true, "share": 0.25, "neighbours": "2 Ga at 1.89 to 1.90 Å and 2 Zn at 1.99 to 2.34 Å", "Bader_charge_e": -1.3, "shift_from_the_mean_eV": 0.27}, {"share": 0.25, "neighbours": "1 Zn at 1.98 Å and 3 In at 2.15 to 2.17 Å", "Bader_charge_e": -1.28, "shift_from_the_mean_eV": -0.24}, {"share": 0.25, "neighbours": "1 Ga at 1.94 Å and 3 In at 2.21 to 2.23 Å", "Bader_charge_e": -1.3, "shift_from_the_mean_eV": -0.1}]}, {"line": "Zn 2p", "atom": "Zn18", "which": "of the Zn at and around the defect, the one with the largest initial-state shift, which is on or near a site of its own, 3.6 Å from the nearest part of the defect", "neighbours_in_r²SCAN": "4 O at 1.91 to 1.99 Å", "Bader_charge_in_r²SCAN_e": 1.31, "against": "the line of Zn in the perfect crystal", "shift_eV": {"r²SCAN": 0.59, "HSE06": 0.61, "PBEsol": 0.58}, "agreement_between_methods": "The three methods agree on the sign. They span 0.03 eV, or 5% of their mean size.", "parts_in_r²SCAN_eV": {"initial_state": 0.65, "screening": -0.06}, "alignment_and_images_included_in_r²SCAN_eV": 0.29, "reference_sites_in_r²SCAN": [{"neighbours": "5 O at 1.97 to 2.34 Å", "Bader_charge_e": 1.33}]}, {"line": "Ga 2p", "atom": "Ga10", "which": "of the Ga at and around the defect, the one with the largest initial-state shift, which is on or near a site of its own, 2.4 Å from the nearest part of the defect", "neighbours_in_r²SCAN": "5 O at 1.86 to 2.11 Å", "Bader_charge_in_r²SCAN_e": 1.93, "against": "the line of Ga in the perfect crystal", "shift_eV": {"r²SCAN": 0.61, "HSE06": 0.64, "PBEsol": 0.57}, "agreement_between_methods": "The three methods agree on the sign. They span 0.07 eV, or 12% of their mean size.", "parts_in_r²SCAN_eV": {"initial_state": 0.6, "screening": 0.01}, "alignment_and_images_included_in_r²SCAN_eV": 0.3, "reference_sites_in_r²SCAN": [{"neighbours": "5 O at 1.88 to 2.15 Å", "Bader_charge_e": 1.93}]}], "structure_in_r²SCAN": {"shape": "One H lies between the sites, with 1 O at 0.99 Å. One O lies 0.78 Å from a 4-fold site of O, with 1 O at 1.45 Å, 1 Ga at 1.90 Å and 1 In at 2.18 Å. Those two atoms are 2.21 Å apart. Of the host's other atoms, these have drawn apart: Ga–O from 1.94 to 2.57 Å. The site of O that holds O and O is of kind 4 of 4, which has 1 Ga at 1.94 Å and 3 In at 2.21 to 2.23 Å in the perfect crystal.", "largest_force_eV_per_Å": 0.03, "triplet_above_the_closed_shell_at_this_structure_and_k_point_eV": 2.62, "nearest_and_most_shifted_atoms": {"columns": "atom, x, y and z (Å from the defect's middle), Bader charge (e), and initial-state shift (eV; Ga 2p, In 3d, O 1s and Zn 2p) from its own site in the perfect crystal, or for one of the defect's own atoms from its reference", "rows": ["O1 -0.373 -0.996 -0.290 -0.70 +1.86", "H2 0.374 0.996 0.290 +0.66 –", "O3 0.159 1.136 1.250 -1.33 +1.80", "O4 0.728 -0.228 -0.851 -0.72 +1.87", "Ga5 0.084 -0.855 1.552 +1.94 +0.59", "In6 -1.585 -1.674 -1.972 +1.96 +0.21", "O7 1.795 2.232 -0.829 -1.28 +0.18", "Zn8 1.980 2.299 1.150 +1.32 +0.64", "O9 -1.407 2.183 -0.747 -1.30 +0.25", "Ga10 -1.525 2.207 1.183 +1.93 +0.60", "O11 -1.584 -1.705 1.754 -1.28 +0.33", "In12 0.229 1.364 -2.217 +1.93 +0.42", "O13 1.776 -1.644 1.492 -1.29 +0.39", "O14 -1.547 -3.564 -0.884 -1.28 +0.19", "O15 -3.190 -0.708 -0.865 -1.28 +0.19", "In16 1.937 -1.609 -1.991 +1.95 +0.26", "O17 0.110 -0.652 3.458 -1.30 +0.80", "Zn18 0.233 1.285 3.914 +1.31 +0.65", "O19 -1.424 2.132 3.292 -1.29 +0.60"]}, "primitive_cell_Å": ["6.6346 0.0248 0.0275", "-1.6479 2.8543 0.0000", "1.6985 0.9806 8.6074"], "supercell_matrix": [[-2, -3, 1], [0, 3, -1], [-1, -3, -1]], "nearest_image_Å": 13.2}, "run_times": ["r²SCAN relaxation in VASP, with core levels and a triplet's single point (170 atoms): 3,618 s on 16 vCPUs (AMD EPYC).", "r²SCAN relaxation of the perfect cell in VASP, with core levels (168 atoms): 1,183 s on 16 vCPUs (AMD EPYC).", "r²SCAN single point in VASP, and its Bader charges in critic2, 2 runs (168 to 170 atoms): 760 to 1,180 s each on 16 vCPUs (AMD EPYC).", "r²SCAN single points without a core hole and with each, in VASP, from a semilocal warm-up, 4 runs (168 to 170 atoms): 829 to 4,780 s each on 16 vCPUs (AMD EPYC, Intel Xeon).", "HSE06 single point without a core hole, in VASP, from a semilocal warm-up, 2 runs (168 to 170 atoms): 3,014 to 3,777 s each on 16 vCPUs (AMD EPYC, Intel Xeon).", "HSE06 single point with a core hole, in VASP, from a semilocal warm-up, 9 runs (168 to 170 atoms): 2,747 to 3,569 s each on 16 vCPUs (AMD EPYC, Intel Xeon).", "PBEsol single points without a core hole and with each, in VASP, from a semilocal warm-up, 4 runs (168 to 170 atoms): 487 to 3,202 s each on 16 vCPUs (AMD EPYC).", "PBEsol single point without a core hole, in VASP, from a semilocal warm-up (168 atoms): 293 s on 16 vCPUs (AMD EPYC)."]}